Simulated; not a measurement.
{"formula": "TiMo3", "space_group": "P2_1/m", "property": "optical response and colour of a metal", "method": {"name": "r²SCAN", "program": "dft", "known_error": "In our tests on 21 metals, its reflectance near 633 nm missed the measured one by 4 percentage points in the median, but by 19 to 28 in copper, TiN and AuAl₂, and in an earlier test by 38 in VN."}, "notes": ["The spectrum is that of independent particles, without local fields or spin–orbit coupling. The free electrons' damping isn't calculated, but taken as 0.1 eV. The transitions between bands are smeared by 0.1 eV, and their lifetimes, which would smooth peaks and dips, are left out.", "A reflectance is a flat surface's at normal incidence, and the colour is that of its mirror reflection in daylight. They and ε are means over polarisations. The film is free-standing and has that mean ε, and the sunlight is AM1.5G. The sphere is far smaller than the wavelength, and a value for a range is a mean over photon energy.", "The lowest plasmon is taken as the first energy at which ε₁ rises through zero with an ε₂ under 2, or under 5 if that zero is sharp. The strongest peak of energy loss can lie far higher. Over 8 eV ε₁ often grazes zero, so the plasmon can be many eV wide, and another zero could have counted. Its energy hasn't been tested against measurement."], "structure": {"cell": {"a": 5.271, "b": 4.436, "c": 5.419, "beta": 99.54}, "sites": [["Ti", "2e", 0.1227, 0.25, 0.1844], ["Mo", "2e", 0.1305, 0.25, 0.6859], ["Mo", "2e", 0.6136, 0.25, 0.9361], ["Mo", "2e", 0.6357, 0.25, 0.4413]], "relaxed_in": "r²SCAN", "starting_structure": "a guess, made by putting other elements into another crystal's structure, and relaxing or resizing it with learned potentials"}, "values": {"unscreened_plasma_energy_of_free_electrons_eV": 5.48, "least_unscreened_plasma_energy_over_polarisations_eV": 5.04, "polarisation_of_plasmon_and_onset": "in the direction in which the crystal conducts best", "lowest_plasmon_eV": 11.15, "interband_onset_eV": null, "reflectance_percent": {"450 nm": 59, "550 nm": 60, "633 nm": 62, "650 nm": 62}, "permittivity_at_633_nm": {"ε1": -2.8, "ε2": 31}, "interband_ε2": {"0.5 eV": 108, "0.75 eV": 56, "1 eV": 57, "1.25 eV": 49, "1.5 eV": 38, "2 eV": 30, "3 eV": 21, "5 eV": 16}, "plasmonic_quality_−ε1/ε2_at_633_nm": 0.09, "colour_CIELAB": {"L*": 82, "a*": 0, "b*": 1, "C*": 1}, "sunlight_absorbed_by_an_opaque_piece_percent": 34, "daylight_through_a_10_nm_film_percent": 14, "width_of_hyperbolic_range_eV": 0.0, "absorption_of_a_small_sphere_in_water_um2_per_um3": {"400 to 700 nm": 10, "700 to 1350 nm": 3.3}, "mean_interband_ε2_from_800_to_2500_nm": 57}, "ground_state": {"method": "r²SCAN", "program": "dft", "energy_above_hull_meV_per_atom": 4, "magnetic_order": "none"}, "notes_on_the_results": {"notes": ["The free electrons' plasma energy is 5.48 eV (5.8 perpendicular to the ab plane, 5.6 along b and 5.0 along a). The plasmon is given for light polarised in the direction in which the crystal conducts best. That polarisation's ε₁ first rises through zero at 2.24 eV, but with an ε₂ of 29 that is too damped to count as a plasmon. The lowest zero that is sharp, or has little loss, is the plasmon at 11.15 eV.", "Up to 8 eV, the mean ε₂ of the transitions between bands has local peaks of 25 at 4.2 eV and 4.7 at 7.8 eV. For light polarised in the direction in which the crystal conducts best, the ε₂ of the transitions between bands is already over 1 at 0.3 eV, the lowest energy that is looked at, so no onset is given. A clear window, in which it stays under 1 just above the plasmon, is looked for only where the plasmon lies under 5 eV.", "At 633 nm, depending on the polarisation, the reflectance runs from 60 to 63%, a contrast of 3 points.", "The absorption of a small sphere of it in water has no strong, clear peak between 0.5 and 5 eV, but rises to 26 μm² per μm³ by 5 eV. The sphere's plasmon needs ε₁ near −3.5 and a small ε₂.", "From 2.00 eV to 2.39 eV, ε₁ is negative for one polarisation and positive for another, and that is the widest of several such stretches. But to count as hyperbolic it has to be larger in size than ε₂ in both, and no such range is 0.05 eV wide. Within that stretch it comes nearest at 2.32 eV, where ε is −2.2 + 26i perpendicular to the bc plane and 0.41 + 29i along c."]}, "run_times": {"this_property": ["r²SCAN single point with independent-particle optics (8 atoms, 480 k-points, 240-point k-mesh for the optics, 135 bands, k·p interpolation between the k-points): 2.2 min on 4 vCPUs (AMD EPYC)."]}}